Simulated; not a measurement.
{"formula": "Sr2C3", "space_group": "Fdd2", "property": "band gap under pressure", "method": {"name": "r²SCAN, from cells of slightly less and more volume with the shape and atoms relaxed, at 0 K", "program": "dft", "known_error": "In our tests of r²SCAN on nine mostly stiff crystals without moments, the gap's dE/d ln V was on average 1.0 eV from the measured one and its dE/dP 7 meV per GPa, though a soft crystal's error per GPa can be many times that."}, "notes": ["The remaining notes are on the crystal's structure and ground state.", "The gap in r²SCAN is typically 20 to 30% too narrow, by our tests."], "caution": "Some of these results are doubtful; see the notes after them.", "structure": {"cell": {"a": 10.447, "b": 17.592, "c": 4.109}, "sites": [["Sr", "16b", 0.1092, 0.1886, 0], ["C", "8a", 0, 0, 0.2448], ["C", "16b", 0.1037, 0.0438, 0.2431]], "relaxed_in": "r²SCAN", "starting_structure": "a guess, made by putting other elements into another crystal's structure, and relaxing or resizing it with learned potentials"}, "values": {"gap_slope_with_pressure_meV_per_GPa": -5.3, "gap_slope_with_log_volume_eV": 0.3, "least_direct_gap_slope_with_log_volume_eV": -1.06, "hydrostatic_bulk_modulus_GPa": 56.6}, "ground_state": {"method": "r²SCAN", "program": "dft", "energy_above_hull_meV_per_atom": 22, "band_gap_eV": 1.35, "magnetic_order": "none"}, "notes_on_the_results": {"notes": ["With 2% less and more volume (steps of 0.02 in ln V), and the shape and atoms relaxed, the pressure changes by +1.18 and −1.08 GPa, which is a bulk modulus of 56.6 GPa. Each 1% of volume changes a by 0.30%, b by 0.21% and c by 0.49%.", "The r²SCAN gap changes by −6 meV when squeezed and by +6 meV when stretched, so dE/d ln V is 0.30 eV and dE/dP is −5.3 meV per GPa.", "The least direct gap changes by +21 meV when squeezed and by −21 meV when stretched, so its dE/d ln V is −1.06 eV and its dE/dP is 18.8 meV per GPa.", "In this method a strain lowers the structure's energy, so it is mechanically unstable, and these results are for it with its symmetry kept.", "A slope of under 1 eV in the volume is within the method's error, so even its sign is unsure.", "The remaining notes are on the crystal's structure and ground state.", "The crystal lies 22 meV per atom above another structure of this formula, one from our own calculations in space group C2/m."]}, "run_times": {"this_property": ["r²SCAN relaxation in a fixed cell, 6 runs (10 atoms, 225 k-points): from 7 s (2 steps) to 13 s (4 steps) on 16 vCPUs (AMD EPYC), summing to 62 s.", "r²SCAN single point with band energies, 3 runs (10 atoms, 81 k-points, bands at 49 k-points): 15 to 16 s each on 4 vCPUs (AMD EPYC), summing to 47 s.", "Together these used 20 vCPU-minutes."]}}